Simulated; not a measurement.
{"formula": "HC(NH2)2SnI3", "space_group": "Amm2", "property": "Raman spectrum", "method": {"name": "harmonic modes at Γ, from force constants, Born charges and Raman tensors by perturbation theory in r²SCAN, with Placzek's formula for a powder's areas at 532 nm and 300 K, off resonance", "program": "The DFT code, with our own scripts for the modes, their symmetries and their areas", "known_error": "In our tests on 40 insulators, half of 110 measured Raman lines were met within 1.4%, and nine in ten within 7%; none of those crystals had an imaginary mode at Γ."}, "notes": ["Strongest means of largest area. Widths aren't calculated, and a narrow line may stand taller.", "A mode whose frequency is imaginary or zero has no Raman strength.", "Only a few kinds of bond are examined in naming a mode's motion, so it may also stretch others.", "Polar modes are given at their transverse frequencies, with only the Raman area that is scattered within about 15 cm⁻¹ of those. Their longitudinal and oblique waves scatter at other frequencies, and are left out of the lines, the total and the shares.", "A negative frequency is an imaginary one.", "Stability away from Γ wasn't calculated.", "The values leave out spin–orbit coupling.", "The remaining notes are on the crystal's structure and ground state.", "With spin–orbit coupling a gap in r²SCAN is usually too narrow, so it needn't be nearer the real one than the gap without."], "caution": "Some of these results are doubtful; see the notes after them.", "structure": {"cell": {"a": 6.483, "b": 8.69, "c": 9.141}, "sites": [["Sn", "2a", 0, 0, 0], ["C", "2b", 0.5, 0, 0.475], ["N", "4c", 0.3226, 0, 0.5421], ["H", "2b", 0.5, 0, 0.3562], ["H", "4c", 0.1925, 0, 0.4817], ["H", "4c", 0.3104, 0, 0.6525], ["I", "2b", 0.5, 0, -0.015], ["I", "4d", 0, 0.2431, 0.2781]], "relaxed_in": "r²SCAN", "starting_structure": "a calculated one from the Materials Project"}, "values": {"lines_allowed_by_symmetry": 33, "strongest_line_cm-1": null, "strongest_line_percent_of_area": null, "strongest_line_efficiency_1e-9_per_cm_per_sr": null, "total_efficiency_1e-9_per_cm_per_sr": null, "lines": [{"frequency_cm-1": -147, "symmetry": "A2", "area_percent_of_strongest": null, "kinetic_energy_and_motion": "N 56%, H 44%; turns HC(NH₂)₂ groups"}, {"frequency_cm-1": -77, "symmetry": "B1", "area_percent_of_strongest": null, "kinetic_energy_and_motion": "Sn 59%, I 40%; stretches Sn–I"}, {"frequency_cm-1": -38, "symmetry": "B2", "area_percent_of_strongest": null, "kinetic_energy_and_motion": "C 37%, H 23%, I 18%"}, {"frequency_cm-1": -4, "symmetry": "B1", "area_percent_of_strongest": null, "kinetic_energy_and_motion": "N 62%, H 27%; turns HC(NH₂)₂ groups"}, {"frequency_cm-1": 31, "symmetry": "A1", "area_percent_of_strongest": null, "kinetic_energy_and_motion": "I 91%"}, {"frequency_cm-1": 32, "symmetry": "B2", "area_percent_of_strongest": null, "kinetic_energy_and_motion": "I 85%"}, {"frequency_cm-1": 40, "symmetry": "B2", "area_percent_of_strongest": null, "kinetic_energy_and_motion": "I 77%, Sn 19%"}, {"frequency_cm-1": 41, "symmetry": "A2", "area_percent_of_strongest": null, "kinetic_energy_and_motion": "I 100%"}, {"frequency_cm-1": 46, "symmetry": "B1", "area_percent_of_strongest": null, "kinetic_energy_and_motion": "I 67%, Sn 17%"}, {"frequency_cm-1": 51, "symmetry": "A1", "area_percent_of_strongest": null, "kinetic_energy_and_motion": "I 60%, Sn 34%"}, {"frequency_cm-1": 58, "symmetry": "B2", "area_percent_of_strongest": null, "kinetic_energy_and_motion": "I 41%, Sn 37%; stretches Sn–I"}, {"frequency_cm-1": 66, "symmetry": "A1", "area_percent_of_strongest": null, "kinetic_energy_and_motion": "I 56%, Sn 44%; stretches Sn–I"}, {"frequency_cm-1": 80, "symmetry": "B1", "area_percent_of_strongest": null, "kinetic_energy_and_motion": "N 53%, C 22%, I 16%; shifts HC(NH₂)₂ groups"}, {"frequency_cm-1": 95, "symmetry": "A1", "area_percent_of_strongest": null, "kinetic_energy_and_motion": "N 48%, I 24%, C 20%; shifts HC(NH₂)₂ groups"}, {"frequency_cm-1": 111, "symmetry": "B2", "area_percent_of_strongest": null, "kinetic_energy_and_motion": "H 47%, N 35%; turns HC(NH₂)₂ groups"}, {"frequency_cm-1": 402, "symmetry": "A2", "area_percent_of_strongest": null, "kinetic_energy_and_motion": "H 59%, N 41%; bends HC(NH₂)₂ groups"}, {"frequency_cm-1": 461, "symmetry": "B2", "area_percent_of_strongest": null, "kinetic_energy_and_motion": "H 83%, N 17%; bends HC(NH₂)₂ groups"}, {"frequency_cm-1": 524, "symmetry": "A1", "area_percent_of_strongest": null, "kinetic_energy_and_motion": "H 46%, N 32%, C 22%; bends HC(NH₂)₂ groups"}, {"frequency_cm-1": 559, "symmetry": "A2", "area_percent_of_strongest": null, "kinetic_energy_and_motion": "H 96%; bends HC(NH₂)₂ groups"}, {"frequency_cm-1": 708, "symmetry": "B2", "area_percent_of_strongest": null, "kinetic_energy_and_motion": "H 58%, C 29%; bends HC(NH₂)₂ groups"}, {"frequency_cm-1": 1039, "symmetry": "B1", "area_percent_of_strongest": null, "kinetic_energy_and_motion": "H 87%; bends HC(NH₂)₂ groups"}, {"frequency_cm-1": 1067, "symmetry": "B2", "area_percent_of_strongest": null, "kinetic_energy_and_motion": "H 81%, C 18%; bends HC(NH₂)₂ groups"}, {"frequency_cm-1": 1161, "symmetry": "A1", "area_percent_of_strongest": null, "kinetic_energy_and_motion": "N 52%, H 47%; bends HC(NH₂)₂ groups"}, {"frequency_cm-1": 1369, "symmetry": "B1", "area_percent_of_strongest": null, "kinetic_energy_and_motion": "H 82%, N 16%; bends HC(NH₂)₂ groups"}, {"frequency_cm-1": 1416, "symmetry": "A1", "area_percent_of_strongest": null, "kinetic_energy_and_motion": "H 40%, C 38%, N 21%; bends HC(NH₂)₂ groups"}, {"frequency_cm-1": 1578, "symmetry": "B1", "area_percent_of_strongest": null, "kinetic_energy_and_motion": "H 89%; bends HC(NH₂)₂ groups"}, {"frequency_cm-1": 1660, "symmetry": "A1", "area_percent_of_strongest": null, "kinetic_energy_and_motion": "H 79%, N 18%; bends HC(NH₂)₂ groups"}, {"frequency_cm-1": 1751, "symmetry": "B1", "area_percent_of_strongest": null, "kinetic_energy_and_motion": "C 57%, N 28%, H 15%; stretches C–N antisymmetrically"}, {"frequency_cm-1": 3167, "symmetry": "A1", "area_percent_of_strongest": null, "kinetic_energy_and_motion": "H 91%; stretches C–H"}, {"frequency_cm-1": 3483, "symmetry": "B1", "area_percent_of_strongest": null, "kinetic_energy_and_motion": "H 96%; stretches N–H symmetrically"}, {"frequency_cm-1": 3508, "symmetry": "A1", "area_percent_of_strongest": null, "kinetic_energy_and_motion": "H 95%; stretches N–H symmetrically"}, {"frequency_cm-1": 3623, "symmetry": "B1", "area_percent_of_strongest": null, "kinetic_energy_and_motion": "H 91%; stretches N–H antisymmetrically"}, {"frequency_cm-1": 3630, "symmetry": "A1", "area_percent_of_strongest": null, "kinetic_energy_and_motion": "H 91%; stretches N–H antisymmetrically"}], "optical_modes_by_where_symmetry_allows_them": {"Raman": "4A2", "Raman and infrared": "11A1 + 10B1 + 8B2"}, "mean_electronic_permittivity": 6.44}, "measured": ["Measured on SnH5CI3N2 (Amm2): electronic permittivity 8 (film, doped, Drude-Lorentz fit of mid-infrared reflectance near 1710 cm-1)."], "ground_state": {"method": "r²SCAN", "program": "dft", "energy_above_hull_meV_per_atom": 58, "magnetic_order": "none"}, "notes_on_the_results": {"notes": ["Its lines under 50 cm⁻¹ aren't counted among the strongest, in the shares or in the efficiencies. They lie close to the laser's own line, and their areas go nearly as the inverse square of an unsure frequency. As calculated, and in percent of the strongest line above 50 cm⁻¹, those areas are 29 at 31, 9 at 32, 7 at 40, under 1 at 41 and 12 at 46 cm⁻¹.", "By the unsettled areas, the line of largest area above 50 cm⁻¹, at 58 cm⁻¹ and of symmetry B2, has an efficiency of 62248 × 10⁻⁹ per cm and steradian, and 52% of the area of all the transverse lines above 50 cm⁻¹. Together, they have 119642 × 10⁻⁹ per cm and steradian.", "No strongest line or area counts as a value, since the structure is unstable as calculated.", "In the vibration at 58 cm⁻¹, with the largest move of an atom taken as 0.1 Å, the first-order changes of length include −0.06 to +0.06 Å for Sn–I (3.02 to 3.31 Å long, and changing most at 3.02).", "For the three strongest lines above 50 cm⁻¹ by the unsettled areas, the sites with at least 15% of the kinetic energy are: I2 (41%) and Sn (37%) in the B2 line at 58 cm⁻¹; I2 (56%) and Sn (44%) in the A1 line at 66 cm⁻¹; I2 (43%), Sn (34%) and I1 (17%) in the A1 line at 51 cm⁻¹. An element's sites are numbered in the structure's order.", "With a least direct gap of only 0.82 eV in r²SCAN, the Raman strengths are rough, and in our test a gap of 1.2 eV gave ZnO the wrong strongest line. They grow fast as a gap narrows, so any error in the gap shows in them, and a laser of 2.33 eV that is near the real gap, or above it, gives other strengths, by resonance.", "An imaginary frequency means that in r²SCAN the crystal would distort along that vibration. Moving the atoms along the vibration at 147i cm⁻¹ would lower the space group to C2.", "The remaining notes are on the crystal's structure and ground state.", "At its size, the gap in r²SCAN is typically 20 to 40% too narrow, by our tests, and can be under half the real one."]}, "run_times": {"this_property": ["r²SCAN DFPT Γ-point phonons, permittivity and Born charges with their ground state (12 atoms, 96 k-points, 10×10×10 k-mesh for the density and further k-points of its own for the field's response): 6.5 min on 16 vCPUs (Intel Xeon).", "r²SCAN DFPT Raman tensors and χ⁽²⁾ with their ground state (12 atoms, 4×4×4 k-mesh, 9×9×9 k-mesh for the density and further k-points of its own for the field's response): 11 min on 16 vCPUs (AMD EPYC).", "Together these used 4.7 vCPU-hours."]}}